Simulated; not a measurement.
{"formula": "RbTlMgBr6", "space_group": "P312", "property": "spin–orbit splittings at the band edges", "method": {"name": "r²SCAN with spin–orbit coupling", "program": "dft", "known_error": "In our tests on 11 semiconductors with no atom heavier than tellurium, r²SCAN's split-off energies were typically 5% under the measured ones (in Carrier and Wei, arXiv:cond-mat/0403409), while its gaps are usually too narrow, and its spin splittings have had only one test against measurement (Sakano et al., arXiv:1205.3005)."}, "notes": ["The bands, and so the gap, were made self-consistent with spin–orbit coupling, with no atom moved.", "Coordinates of k are in the reciprocal axes of the conventional cell.", "The remaining notes are on the crystal's structure and ground state.", "The gap of a halide in r²SCAN+rVV10 is typically 25 to 35% too narrow, by our tests.", "With spin–orbit coupling a gap in r²SCAN+rVV10 is usually too narrow, so it needn't be nearer the real one than the gap without."], "values": {"r²SCAN_gap_without_the_coupling_eV": 2.06, "r²SCAN_gap_with_the_coupling_eV": 1.94, "valence_top_at": "near k = (0, 0, 0.33)", "conduction_bottom_at": "Γ", "valence_spin_splitting_meV": 24, "valence_spin_splitting_coefficient_α_eV_Å": 0.1, "conduction_spin_splitting_meV": 0, "conduction_spin_splitting_coefficient_α_eV_Å": 0.06}, "structure": {"cell": {"a": 6.996, "c": 7.454}, "sites": [["Rb", "1a", 0, 0, 0], ["Tl", "1d", "1/3", "2/3", 0.5], ["Mg", "1f", "2/3", "1/3", 0.5], ["Br", "6l", 0.3755, 0.01, 0.2886]], "relaxed_in": "r²SCAN+rVV10", "starting_structure": "a calculated one from the Alexandria database"}, "ground_state": {"method": "r²SCAN+rVV10", "program": "dft", "energy_above_hull_meV_per_atom": 29, "magnetic_order": "none"}, "notes_on_the_results": {"notes": ["Without the coupling, neither edge is a threefold level that lies clear of the other bands, so no split-off energy is given.", "Spins at the valence edge: the band's two branches lie 24 meV apart. The edge lies 0.141 Å⁻¹ from A, where time reversal makes them meet, and 8.1 meV higher than the band there. Near A they part by 2αk, with a linear coefficient α of 0.10 eV Å along [0 0 1] and next to nothing across it. The spins keep mostly to one axis, along [0 0 1]. Their component along it makes up 100% of their squared length, with each direction of k weighted by its splitting squared. Rashba's pattern makes up 0% of the spins' squared length, with the same weights.", "Spins at the conduction edge: the band's two branches lie within 1 meV of each other. Near Γ they part by 2αk, with a linear coefficient α of 0.06 eV Å across [0 0 1] and next to nothing along it. The spins point towards the point or away from it, in a radial pattern. Their component along any one axis makes up at most 50% of their squared length, with each direction of k weighted by its splitting squared. Rashba's pattern makes up 0% of the spins' squared length, with the same weights."]}, "run_times": {"this_property": ["r²SCAN single point, 2 runs (9 atoms): 6 s (48 k-points) and 8 s (150 k-points) on 4 vCPUs (AMD EPYC).", "r²SCAN single point with band energies, 2 runs (9 atoms, 48 k-points): 6 s (bands at 10 k-points) and 9 s (bands at 34 k-points) on 4 vCPUs (AMD EPYC).", "r²SCAN+SOC single point with band energies (9 atoms, 48 k-points, with a search for the band edges over many further k-points): 55 s on 16 vCPUs (Intel Xeon).", "Together these used 17 vCPU-minutes."]}}